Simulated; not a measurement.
{"formula": "VRh6Sb", "space_group": "P4/mmm", "property": "relaxed structure and formation energy", "method": {"name": "r²SCAN", "program": "dft", "known_error": "On alloys and other crystals with few anions or none in our tests, it missed measured formation enthalpies by 0.05 eV per atom and volumes by 1.5% on average. Its competing phases and elements may have used any of our builds. Put on one zero, their energies agreed within 0.13 meV per atom in nine of ten, but about one magnetic run in fifty ended in another state."}, "notes": ["A learned potential took the relaxation's first steps, and DFT finished it. No distortion of lower symmetry was looked for, except any that an order of spins or orbitals brings, so the crystal may be unstable against one.", "The values with spin–orbit coupling rest on a further run, with no atom moved. All the others leave it out.", "The hull is built from a list of measured and predicted phases of these elements, in the same method. Most of those were relaxed by a learned potential and then loosely by DFT, which in a few left the potential's cell as it was.", "In our tests the cohesive energies of 22 transition metals missed by 0.4 eV per atom on average, and a compound carries its elements' errors in proportion.", "The states at the Fermi level are averaged over about 0.1 eV.", "A label such as Rh1 counts that element's sites, in the structure's order.", "The formation energy is relative to bcc V, fcc Rh and rhombohedral Sb.", "Our list of phases has no other structure of this formula, so none was compared."], "values": {"formation_energy_eV_per_atom": -0.357, "energy_above_hull_meV_per_atom": 0, "cohesive_energy_eV_per_atom": 5.34, "band_gap_eV": 0.0, "states_at_fermi_level_per_eV_per_atom": 0.55, "unenhanced_sommerfeld_coefficient_mJ_per_K2_per_mol_of_atoms": 1.3, "density_g_per_cm3": 11.49, "volume_Å3_per_atom": 14.28, "magnetic_order": "none", "formation_energy_with_spin_orbit_eV_per_atom": -0.352, "band_gap_with_spin_orbit_eV": 0.0, "states_at_fermi_level_with_spin_orbit_per_eV_per_atom": 0.55, "dimensions_of_bonding": 3, "is_polar": false, "nearest_neighbours_Å": {"Rh–Rh": 2.64, "V–Rh": 2.64, "Rh–Sb": 2.72}, "neighbours": {"V": "12 Rh (8 at 2.64 and 4 at 2.72 Å) [cuboctahedron]", "Rh1": "8 Rh at 2.64 Å and 4 V at 2.72 Å [cuboctahedron]", "Rh2": "4 Sb at 2.72 Å and 8 Rh at 2.81 Å [cuboctahedron]", "Rh3": "2 V at 2.64 Å, 8 Rh (2 at 2.64, 4 at 2.72 and 2 at 2.81 Å) and 2 Sb at 2.81 Å [cuboctahedron]", "Sb": "12 Rh (4 at 2.72 and 8 at 2.81 Å) [cuboctahedron]"}, "shortest_distances_of_other_pairs_Å": {"V–V": 3.85, "Sb–Sb": 3.85, "V–Sb": 3.86}, "lowest_mixture_of_other_formulas": [{"formula": "VRh5", "space_group": "Cmmm", "share_of_atoms": 0.562, "formation_energy_eV_per_atom": -0.291, "structure_is_from": "OQMD"}, {"formula": "Rh3Sb2", "space_group": "Cmcm", "share_of_atoms": 0.312, "formation_energy_eV_per_atom": -0.449, "structure_is_from": "our own calculations"}, {"formula": "VRh3", "space_group": "P6_3/mmc", "share_of_atoms": 0.125, "formation_energy_eV_per_atom": -0.424, "structure_is_from": "the Materials Project"}], "energy_above_that_mixture_meV_per_atom": 0}, "structure": {"cell": {"a": 3.848, "c": 7.715}, "sites": [["V", "1a", 0, 0, 0], ["Rh", "1c", 0.5, 0.5, 0], ["Rh", "1d", 0.5, 0.5, 0.5], ["Rh", "4i", 0, 0.5, 0.2343], ["Sb", "1b", 0, 0, 0.5]], "relaxed_in": "r²SCAN", "before_relaxation": {"source": "a calculated one from the Alexandria database", "space_group": "P4/mmm", "cell": {"a": 3.881, "c": 7.797}, "sites": [["V", "1a", 0, 0, 0], ["Rh", "1c", 0.5, 0.5, 0], ["Rh", "1d", 0.5, 0.5, 0.5], ["Rh", "4i", 0, 0.5, 0.2348], ["Sb", "1b", 0, 0, 0.5]]}}, "notes_on_the_results": {"notes": ["The VRh₃ in the mixture lies 9 meV per atom below a measured form, which is in space group Pm-3m (COD 1523066).", "No lower state came from starting with parallel spins."]}, "run_times": {"relaxation_and_ground_state": ["The learned potential PET-OMat, first guess at the structure, which DFT may not use (8 atoms): 9 s on 4 vCPUs (AMD EPYC).", "r²SCAN single point, 5 runs (8 atoms): from 10 s (384 k-points, light settings) to 16 s (810 k-points) on 4 vCPUs (AMD EPYC), summing to 69 s.", "r²SCAN relaxation (8 atoms, 384 k-points, 5 steps): 17 s on 4 vCPUs (AMD EPYC).", "r²SCAN single point with band energies (8 atoms, 384 k-points, bands at 175 k-points): 17 s on 4 vCPUs (AMD EPYC).", "r²SCAN single point with density of states (8 atoms, 216 k-points, 1,728-point k-mesh for the density of states): 18 s on 4 vCPUs (AMD EPYC).", "r²SCAN+SOC single point with density of states (8 atoms, 216 k-points, 1,728-point k-mesh for the density of states): 21 s on 16 vCPUs (AMD EPYC).", "Together these used 14 vCPU-minutes."]}}